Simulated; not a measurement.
{"formula": "Nb3Au", "space_group": "Pm-3n", "property": "sound speeds, the Debye temperature, and rough estimates of the thermal conductivity", "method": {"name": "Christoffel's equation for sound, starting from the crystal as relaxed in revTPSS", "program": "VASP 6.6.1", "run_in": "revTPSS", "by_quantity": ["Debye temperature, longitudinal speed of sound, transverse speed of sound: revTPSS, from the elastic constants"], "in_general": "The elastic constants, from strained cells in the ground state's own method, give the speeds and the Debye temperature. Cahill's model gives the conductivity of a glass, and Slack's formula a rough one for the crystal, with no scattering calculated and the anharmonicity guessed from Poisson's ratio. In our test on 51 measured crystals, with r²SCAN's elastic constants, Slack's was typically off by a factor of 2.6, either way. The ground state's own program gives the stresses. Our own scripts fit the elastic constants to them, and apply the published formulas."}, "values": {"longitudinal_sound_speed_of_a_polycrystal_in_km/s": 5.11, "shear_sound_speed_of_a_polycrystal_in_km/s": 2.52, "Debye_mean_of_the_sound_speeds_in_km/s": 2.75, "highest_sound_speed_in_any_direction_in_km/s": 5.77, "lowest_sound_speed_in_any_direction_in_km/s": 2.02, "acoustic_impedance_of_a_polycrystal_in_MRayl": 57.8, "Debye_temperature_from_the_elastic_constants_in_K": 316, "least_lattice_thermal_conductivity_at_300_K_by_Cahill's_model_in_W/(m_K)": 0.76, "lattice_thermal_conductivity_at_300_K_by_Slack's_formula_in_W/(m_K)": null}, "structure": {"cell": {"a": 5.189}, "sites": [["Nb", "6c", 0.25, 0, 0.5], ["Au", "2a", 0, 0, 0]], "relaxed_in": "revTPSS", "starting_structure": "a measured one from the Crystallography Open Database"}, "notes_on_the_results": {"notes": ["Sound, from the elastic constants by VASP's revTPSS: in a polycrystal 5.11 km/s lengthwise and 2.52 in shear, from a bulk modulus of 200 GPa, a shear modulus of 71.6 GPa and a density of 11.31 g/cm³. Its acoustic impedance is 57.8 MRayl.", "The three waves' speeds in km/s are 5.77, 2.02 and 2.02 along a. Over all directions they range from 2.02 to 5.77.", "Debye temperature: 316 K, from a mean speed of 2.75 km/s, which is over the single crystal's directions and weights the slowest waves most.", "Cahill's model gives 0.76 W/(m K) at 300 K for the conductivity that its lattice would have as a glass, which is roughly the least that it could have.", "In revTPSS it is a metal, whose electrons carry and scatter heat, so Slack's estimate is left out."]}, "run_times": {"this_calculation": ["The learned potential PET-OMat, finite-difference Hessian to precondition DFT's relaxation, 2 runs (8 atoms): 11 to 12 s each on 4 vCPUs (AMD EPYC).", "VASP, revTPSS relaxation in a fixed cell for the elastic constants, 2 runs (8 atoms, 13×13×13 k-mesh): 18 min (3 steps) and 22 min (4 steps) on 32 vCPUs (AMD EPYC).", "Together these used 22 vCPU-hours."]}}